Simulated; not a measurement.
{"formula": "WRu5", "space_group": "Amm2", "property": "Bader charges", "method": {"name": "r²SCAN, with Bader's analysis of the density", "program": "our DFT code", "known_error": "In our tests on over 100 crystals, our DFT code's and VASP's mean charges of an element differed by 0.01 e in the median, and by about 0.3 e at most, in perchlorates, where our DFT code's match a calculation with all the electrons."}, "notes": ["Sites are numbered by element in the order of the structure's list, and are given only where an element's atoms differ by 0.05 e or more.", "A Bader charge is not an oxidation state: in a salt it's usually smaller, and in an alloy it also counts how the atoms share the space.", "Our own script averages the atoms' charges, and gives any maximum of the density on a bond between two like atoms of a non-metal or metalloid to those atoms.", "Electrons between the atoms, as in an electride, count as an atom's unless the density has a maximum there.", "The values leave out spin–orbit coupling."], "caution": "The crystal's structure or ground state is in some doubt; see the notes after the results.", "values": {"mean_charges_e": {"W": 0.75, "Ru": -0.15}, "charges_of_unlike_sites_e": {"Ru1": -0.13, "Ru2": -0.14, "Ru3": -0.13, "Ru4": -0.31, "Ru5": -0.03}, "mean_basin_volumes_Å3": {"W": 13.3, "Ru": 14.0}}, "structure": {"cell": {"a": 4.309, "b": 2.732, "c": 14.162}, "sites": [["W", "2a", 0, 0, 0], ["Ru", "2a", 0, 0, 0.3292], ["Ru", "2a", 0, 0, 0.6663], ["Ru", "2b", 0.5, 0, 0.1109], ["Ru", "2b", 0.5, 0, 0.4428], ["Ru", "2b", 0.5, 0, 0.7775]], "relaxed_in": "r²SCAN", "starting_structure": "a calculated one from the Alexandria database"}, "ground_state": {"method": "r²SCAN", "program": "our DFT code", "energy_above_hull_meV_per_atom": 48, "magnetic_order": "none"}, "notes_on_the_results": {"notes": ["The remaining notes are on the crystal's structure and ground state.", "Another structure of this formula, one from Alexandria in space group P-62m, lies 29 meV per atom below the crystal."]}, "run_times": {"this_property": ["Our DFT code, r²SCAN single point with Bader charges (6 atoms, 1,080 k-points): 32 s on 4 vCPUs (Intel Xeon)."]}}